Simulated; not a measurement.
{"material": "KTa₀.₇₅Nb₀.₂₅O₃/CaHf₀.₅Ti₀.₅O₃ on SrTiO₃(001)", "family": "junctions of perovskite oxides", "design": {"substrate": "SrTiO3", "face": "001", "first": "KTa0.75Nb0.25O3", "second": "CaHf0.5Ti0.5O3"}, "junction": "KTa₀.₇₅Nb₀.₂₅O₃/CaHf₀.₅Ti₀.₅O₃ on SrTiO₃(001)", "structure": "perovskite", "substrate": "SrTiO₃", "face": "(001)", "method": {"program": "dft", "version": "0.2.0 for most permittivities and relaxations of superlattices", "settings": "PAW at 520 eV. Each layer is relaxed in r²SCAN as a strained bulk crystal. Its band edges are those of a dielectric-dependent hybrid, which is PBE0 with its share of exact exchange set once to the inverse of the layer's electronic permittivity in r²SCAN. r²SCAN adds the shifts from a finer k-mesh and from spin–orbit coupling. The potentials at the atoms of an r²SCAN superlattice line up the two layers, whose middles are held while the interfaces relax, and the barriers are the mean of its two interfaces'."}, "check_against_measurements": {"summary": "The barrier for holes was compared with five measured junctions (Schafranek et al., 2011; Treske et al., 2015; Baniecki et al., 2017; Kim et al., 2019; Hoffmann et al., 2026), which are too few for a verdict. Two of the five are photoemission values that their authors think 0.3 and 0.4 eV too small, and two more junctions were left out since laboratories disagree. Its mean error was 0.58 eV in a value, more than the measured values' mean size of 0.34 eV, and 0.43 eV in a change between two junctions, which beats predicting no change (0.73 eV) only through one of the five. Two barriers calculated as 1.1 eV were measured as 0.16 and 0.30 eV, and one calculated as −0.54 eV as 0.15 eV. HSE06, which hadn't been chosen beforehand, did better on the same five, with 0.37 eV in a value and 0.16 eV in a change. The barrier for electrons did worse than predicting no change, with a mean error of 1.2 eV on six junctions, whose values were derived from valence offsets and gaps, or from tunnelling fits that their authors call underestimates (Kim et al., 2017 and 2019; Cho et al., 2021). Alloys and the gaps are unchecked.", "properties": {"barrier for holes": {"bar": "missed, with too few cases, an error in a change of 0.43 eV, against a bar of 0.35 and 0.73 for predicting no change, and an error in a value of 0.58 eV, against a bar of 0.17", "least_change_taken_as_resolved": "0.75 eV"}}, "failed": {"barrier for electrons": "an error in a change of 0.83 eV, against a bar of 0.13 and 0.27 for predicting no change"}}, "warnings": "An alloy is one small ordered cell, the interfaces are undoped, and the atoms don't vibrate. Whether a layer could be grown, or would relax its strain, separate or take another structure, is untested. Each bulk layer keeps a centre of inversion, so a ferroelectric is calculated unpolarised. The superlattice's free planes can polarise. In five junctions with a titanate, barring their moves in the plane changed the r²SCAN line-up by up to 0.05 eV. Relaxed in the DFT code's r²SCAN, eleven alloys' lattice constants lay from 0.1% below to 0.8% above the interpolated ones, so an alloy's strains can be out by that much. Two B cations in equal amounts are in rock-salt order, whose gap may be far from a random alloy's. The layers share an AO plane at one interface and a BO₂ plane at the other, and the barriers are the mean of the two. Those planes leave no charge even where the cations' valences differ, so any electron gas is left out.", "definitions": "The barrier for electrons is the second layer's conduction edge less the first's, and that for holes is the first's valence edge less the second's. Of the four methods, the last is the result, and the only one that the check against measurements speaks of. The substrate only sets the lattice in the plane. Strain is positive under tension, against a lattice that in an alloy is interpolated linearly between calculated ones.", "barriers_from_the_first_layer_into_the_second_eV": {"r²SCAN": {"electrons": 1.099, "holes": -0.074}, "HSE06": {"electrons": 1.349, "holes": -0.072}, "dielectric-dependent hybrid": {"electrons": 1.343, "holes": -0.01}, "that hybrid with spin–orbit coupling": {"electrons": 1.39, "holes": -0.026}}, "calculated_alignment": "between straddling and staggered, as one barrier is under 0.1 eV", "layers": [{"material": "KTa₀.₇₅Nb₀.₂₅O₃", "is_an_ordered_model_of_an_alloy": true, "strains_along_the_cell_vectors_in_the_plane_percent": [-2.14, -2.14], "principal_strains_in_the_plane_percent": [-2.14, -2.14], "strain_along_the_growth_percent": 0.83, "mean_bonds_A": {"Ta–O": 1.972, "Nb–O": 1.974}, "mean_B_O_B_angles_degrees": {"in the plane": 180.0, "across the plane": 180.0}, "electronic_permittivity_r2scan": 5.04, "share_of_exact_exchange": 0.198, "orbitals_of_the_edges_r2scan": {"valence": {"O 2p": 0.999}, "conduction": {"Ta 5d": 0.446, "Nb 4d": 0.549}}, "gap_eV": {"r²SCAN": 2.383, "HSE06": 3.308, "dielectric-dependent hybrid": 3.605, "that hybrid with spin–orbit coupling": 3.551}, "structure_before_relaxing_A": {"symbols": ["O", "O", "O", "O", "O", "O", "O", "O", "O", "O", "O", "O", "Ta", "Ta", "Ta", "Nb", "K", "K", "K", "K"], "cell": [[5.524, 0.0, 0.0], [0.0, 5.524, 0.0], [0.0, 0.0, 8.087463]], "positions": [[1.2429, 1.5191, -0.202193], [4.0049, 1.2429, 0.202193], [1.5191, 4.2811, -0.202193], [4.2811, 4.0049, 0.202193], [0.276192, 0.0, 2.021866], [2.485808, 2.762, 2.021866], [1.2429, 1.5191, 4.245924], [4.0049, 1.2429, 3.841539], [1.5191, 4.2811, 4.245924], [4.2811, 4.0049, 3.841539], [-0.276192, 0.0, 6.065597], [3.038192, 2.762, 6.065597], [0.0, 0.0, 0.0], [2.762, 2.762, 0.0], [0.0, 0.0, 4.043731], [2.762, 2.762, 4.043731], [2.762, 0.0, 2.021866], [0.0, 2.762, 2.021866], [2.762, 0.0, 6.065597], [0.0, 2.762, 6.065597]]}, "structure_after_relaxing_A": {"symbols": ["O", "O", "O", "O", "O", "O", "O", "O", "O", "O", "O", "O", "Ta", "Ta", "Ta", "Nb", "K", "K", "K", "K"], "cell": [[5.524, 0.0, 0.0], [0.0, 5.524, 0.0], [-4.2e-05, 4.8e-05, 8.049216]], "positions": [[1.380094, 1.380867, 8.049212], [4.143179, 1.380135, 1e-05], [1.380778, 4.143913, 8.049207], [4.143863, 4.143181, 5e-06], [3.1e-05, 4e-05, 2.013928], [2.762002, 2.762032, 2.008677], [1.380877, 1.381734, 4.024612], [4.142267, 1.380922, 4.024595], [1.381691, 4.143126, 4.024621], [4.143081, 4.142313, 4.024604], [5.523926, 7e-06, 6.035288], [2.761956, 2.762016, 6.04054], [0.0, -0.0, -0.0], [2.762, 2.762, -0.0], [-2.1e-05, 2.4e-05, 4.024608], [2.761979, 2.762024, 4.024608], [2.762012, 1.3e-05, 2.014797], [9e-06, 2.762027, 2.014794], [2.761946, 3.5e-05, 6.03442], [-5.1e-05, 2.762021, 6.034422]]}}, {"material": "CaHf₀.₅Ti₀.₅O₃", "is_an_ordered_model_of_an_alloy": true, "strains_along_the_cell_vectors_in_the_plane_percent": [0.05, 0.05], "principal_strains_in_the_plane_percent": [0.05, 0.05], "strain_along_the_growth_percent": -0.07, "mean_bonds_A": {"Hf–O": 2.071, "Ti–O": 1.967}, "mean_B_O_B_angles_degrees": {"in the plane": 150.6, "across the plane": 149.9}, "electronic_permittivity_r2scan": 4.76, "share_of_exact_exchange": 0.21, "orbitals_of_the_edges_r2scan": {"valence": {"O 2p": 0.987}, "conduction": {"O 2p": 0.04, "Hf 5d": 0.199, "Ti 3d": 0.759}}, "gap_eV": {"r²SCAN": 3.407, "HSE06": 4.585, "dielectric-dependent hybrid": 4.938, "that hybrid with spin–orbit coupling": 4.915}, "structure_before_relaxing_A": {"symbols": ["O", "O", "O", "O", "O", "O", "O", "O", "O", "O", "O", "O", "Hf", "Ti", "Ti", "Hf", "Ca", "Ca", "Ca", "Ca"], "cell": [[5.524, 0.0, 0.0], [0.0, 5.524, 0.0], [0.0, 0.0, 7.805455]], "positions": [[1.2429, 1.5191, -0.195133], [4.0049, 1.2429, 0.195133], [1.5191, 4.2811, -0.195133], [4.2811, 4.0049, 0.195133], [0.276204, 0.0, 1.951364], [2.485796, 2.762, 1.951364], [1.2429, 1.5191, 4.097861], [4.0049, 1.2429, 3.707595], [1.5191, 4.2811, 4.097861], [4.2811, 4.0049, 3.707595], [-0.276204, 0.0, 5.854092], [3.038204, 2.762, 5.854092], [0.0, 0.0, 0.0], [2.762, 2.762, 0.0], [0.0, 0.0, 3.902728], [2.762, 2.762, 3.902728], [2.762, 0.0, 1.951364], [0.0, 2.762, 1.951364], [2.762, 0.0, 5.854092], [0.0, 2.762, 5.854092]]}, "structure_after_relaxing_A": {"symbols": ["O", "O", "O", "O", "O", "O", "O", "O", "O", "O", "O", "O", "Hf", "Ti", "Ti", "Hf", "Ca", "Ca", "Ca", "Ca"], "cell": [[5.524, 0.0, 0.0], [0.0, 5.524, 0.0], [-0.033418, 0.0, 7.802737]], "positions": [[1.144023, 1.660977, 7.430006], [3.850827, 1.166321, 0.372572], [1.639755, 4.357679, 7.430165], [4.34656, 3.863023, 0.372731], [0.492695, 0.150277, 2.0059], [2.252596, 2.912277, 1.895469], [1.072119, 1.595679, 4.273941], [3.922732, 1.101023, 3.528638], [1.567851, 4.422977, 4.274099], [4.418464, 3.928321, 3.528796], [4.997887, -0.150277, 5.796837], [3.237987, 2.611723, 5.907268], [0.0, 0.0, 0.0], [2.762, 2.762, 0.0], [-0.016709, 0.0, 3.901368], [2.745291, 2.762, 3.901368], [2.805157, -0.238313, 1.939254], [-0.059866, 2.523687, 1.962115], [2.685426, 0.238313, 5.863483], [0.026448, 3.000313, 5.840622]]}}], "superlattice": {"thicknesses_A": {"CaHf₀.₅Ti₀.₅O₃": 21.5, "KTa₀.₇₅Nb₀.₂₅O₃": 26.2}, "atoms_held": [1, 3, 6, 8, 11, 14, 17, 20, 23, 26, 29, 31, 34, 36, 39, 42, 45, 48, 51, 53, 56, 59, 63, 66, 70, 73, 76, 79, 82, 85, 89, 92, 95, 98, 102, 105, 108, 111, 115, 118], "structure_before_relaxing_A": {"symbols": ["O", "O", "O", "O", "O", "O", "O", "O", "O", "O", "O", "O", "O", "O", "O", "O", "O", "O", "O", "O", "O", "O", "O", "O", "O", "O", "O", "O", "O", "O", "O", "O", "O", "Hf", "Hf", "Hf", "Ti", "Ti", "Ti", "Ti", "Ti", "Hf", "Hf", "Hf", "Ca", "Ca", "Ca", "Ca", "Ca", "Ca", "Ca", "Ca", "Ca", "Ca", "Ca", "O", "O", "O", "O", "O", "O", "O", "O", "O", "O", "O", "O", "O", "O", "O", "O", "O", "O", "O", "O", "O", "O", "O", "O", "O", "O", "O", "O", "O", "O", "O", "O", "O", "O", "O", "O", "O", "O", "O", "Ta", "Ta", "Ta", "Ta", "Ta", "Ta", "Ta", "Ta", "Ta", "Ta", "Nb", "Nb", "Nb", "K", "K", "K", "K", "K", "K", "K", "K", "K", "K", "K", "K", "K"], "cell": [[5.524, 0.0, 0.0], [0.0, 5.524, 0.0], [-0.092036, 0.000156, 47.617479]], "positions": [[1.085405, 1.661133, 47.244748], [1.144023, 1.660977, 7.430006], [1.110605, 1.660977, 15.232743], [3.817409, 1.166321, 8.175309], [3.783991, 1.166321, 15.978046], [1.581137, 4.357835, 47.244907], [1.639755, 4.357679, 7.430165], [1.606337, 4.357679, 15.232902], [4.313142, 3.863023, 8.175468], [4.279724, 3.863023, 15.978205], [0.492695, 0.150277, 2.0059], [0.459277, 0.150277, 9.808637], [0.425859, 0.150277, 17.611374], [2.252596, 2.912277, 1.895469], [2.219178, 2.912277, 9.698206], [2.18576, 2.912277, 17.500943], [1.072119, 1.595679, 4.273941], [1.038701, 1.595679, 12.076678], [1.005283, 1.595679, 19.879415], [3.922732, 1.101023, 3.528638], [3.889314, 1.101023, 11.331375], [3.855896, 1.101023, 19.134112], [1.567851, 4.422977, 4.274099], [1.534433, 4.422977, 12.076836], [1.501015, 4.422977, 19.879573], [4.418464, 3.928321, 3.528796], [4.385046, 3.928321, 11.331533], [4.351628, 3.928321, 19.13427], [4.997887, 5.373723, 5.796837], [4.964469, 5.373723, 13.599574], [3.237987, 2.611723, 5.907268], [3.204569, 2.611723, 13.710005], [3.171151, 2.611723, 21.512742], [-0.0, 0.0, 0.0], [5.490582, 5.524, 7.802737], [5.457164, 5.524, 15.605474], [2.728582, 2.762, 7.802737], [2.695164, 2.762, 15.605474], [5.507291, 5.524, 3.901368], [5.473873, 5.524, 11.704105], [5.440455, 5.524, 19.506842], [2.745291, 2.762, 3.901368], [2.711873, 2.762, 11.704105], [2.678455, 2.762, 19.506842], [2.805157, 5.285687, 1.939254], [2.771739, 5.285687, 9.741991], [2.738321, 5.285687, 17.544728], [5.464134, 2.523687, 1.962115], [5.430716, 2.523687, 9.764852], [5.397298, 2.523687, 17.567589], [2.685426, 0.238313, 5.863483], [2.652008, 0.238313, 13.66622], [0.026448, 3.000313, 5.840622], [-0.00697, 3.000313, 13.643359], [-0.040388, 3.000313, 21.446096], [1.288226, 1.380831, 23.469827], [1.288184, 1.380879, 31.519043], [1.288142, 1.380927, 39.568259], [4.051269, 1.380147, 23.469841], [4.051227, 1.380195, 31.519057], [4.051185, 1.380243, 39.568273], [4.143179, 1.380135, 1e-05], [1.28891, 4.143877, 23.469822], [1.288868, 4.143925, 31.519038], [1.288826, 4.143973, 39.568254], [4.051953, 4.143193, 23.469836], [4.051911, 4.143241, 31.519052], [4.051869, 4.143289, 39.568268], [4.143863, 4.143181, 5e-06], [5.432121, 5.524052, 25.483759], [5.432079, 5.5241, 33.532975], [5.432037, 0.000148, 41.582191], [2.670092, 2.762044, 25.478508], [2.67005, 2.762092, 33.527724], [2.670008, 2.76214, 41.57694], [1.288967, 1.381746, 27.494443], [1.288925, 1.381794, 35.543659], [1.288883, 1.381842, 43.592875], [4.050357, 1.380934, 27.494426], [4.050315, 1.380982, 35.543642], [4.050273, 1.38103, 43.592858], [1.289781, 4.143138, 27.494452], [1.289739, 4.143186, 35.543668], [1.289697, 4.143234, 43.592884], [4.051171, 4.142325, 27.494435], [4.051129, 4.142373, 35.543651], [4.051087, 4.142421, 43.592867], [5.432058, 5.523971, 21.455903], [5.432016, 5.524019, 29.505119], [5.431974, 5.524067, 37.554335], [5.431932, 5.524115, 45.603551], [2.670046, 2.762028, 29.510371], [2.670004, 2.762076, 37.559587], [2.669962, 2.762124, 45.608803], [5.43209, 5.524012, 23.469831], [5.432048, 5.52406, 31.519047], [5.432006, 5.524108, 39.568263], [2.67009, 2.762012, 23.469831], [2.670048, 2.76206, 31.519047], [2.670006, 2.762108, 39.568263], [2.762, 2.762, -0.0], [5.432069, 5.524036, 27.494439], [5.432027, 5.524084, 35.543655], [5.431985, 5.524132, 43.592871], [2.670069, 2.762036, 27.494439], [2.670027, 2.762084, 35.543655], [2.669985, 2.762132, 43.592871], [2.670102, 5.524025, 25.484628], [2.67006, 5.524073, 33.533844], [2.670018, 5.524121, 41.58306], [5.432099, 2.762039, 25.484625], [5.432057, 2.762087, 33.533841], [5.432015, 2.762135, 41.583057], [2.670078, 5.523999, 21.455035], [2.670036, 5.524047, 29.504251], [2.669994, 5.524095, 37.553467], [2.669952, 5.524143, 45.602683], [5.432039, 2.762033, 29.504253], [5.431997, 2.762081, 37.553469], [5.431955, 2.762129, 45.602685]]}, "structure_after_relaxing_A": {"symbols": ["O", "O", "O", "O", "O", "O", "O", "O", "O", "O", "O", "O", "O", "O", "O", "O", "O", "O", "O", "O", "O", "O", "O", "O", "O", "O", "O", "O", "O", "O", "O", "O", "O", "Hf", "Hf", "Hf", "Ti", "Ti", "Ti", "Ti", "Ti", "Hf", "Hf", "Hf", "Ca", "Ca", "Ca", "Ca", "Ca", "Ca", "Ca", "Ca", "Ca", "Ca", "Ca", "O", "O", "O", "O", "O", "O", "O", "O", "O", "O", "O", "O", "O", "O", "O", "O", "O", "O", "O", "O", "O", "O", "O", "O", "O", "O", "O", "O", "O", "O", "O", "O", "O", "O", "O", "O", "O", "O", "O", "Ta", "Ta", "Ta", "Ta", "Ta", "Ta", "Ta", "Ta", "Ta", "Ta", "Nb", "Nb", "Nb", "K", "K", "K", "K", "K", "K", "K", "K", "K", "K", "K", "K", "K"], "cell": [[5.524, 0.0, 0.0], [0.0, 5.524, 0.0], [-0.092036, 0.000156, 47.617479]], "positions": [[1.019959, 1.695837, 47.534216], [1.144023, 1.660977, 7.430006], [1.108412, 1.656647, 15.212192], [3.817409, 1.166321, 8.175309], [3.769586, 1.156991, 15.961367], [1.617996, 4.420846, 47.530281], [1.639755, 4.357679, 7.430165], [1.598597, 4.35675, 15.236643], [4.313142, 3.863023, 8.175468], [4.27425, 3.867397, 15.994336], [0.42324, 0.126019, 2.037912], [0.459277, 0.150277, 9.808637], [0.403418, 0.174264, 17.596874], [2.312344, 2.887645, 1.953337], [2.219178, 2.912277, 9.698206], [2.18771, 2.878893, 17.481203], [1.070266, 1.597104, 4.28123], [1.038701, 1.595679, 12.076678], [0.894417, 1.645536, 19.818914], [3.908149, 1.083323, 3.571123], [3.889314, 1.101023, 11.331375], [3.839511, 1.121625, 19.113878], [1.583344, 4.43048, 4.282059], [1.534433, 4.422977, 12.076836], [1.363903, 4.341065, 19.680491], [4.44024, 3.902812, 3.576025], [4.385046, 3.928321, 11.331533], [4.252545, 3.973543, 19.228632], [4.994157, 5.367297, 5.812064], [4.964469, 5.373723, 13.599574], [3.249088, 2.605321, 5.931901], [3.204569, 2.611723, 13.710005], [2.998532, 2.771302, 21.544245], [0.006175, -0.036313, 0.001778], [5.490582, 5.524, 7.802737], [5.446543, 5.533138, 15.588748], [2.728582, 2.762, 7.802737], [2.688905, 2.753811, 15.598389], [5.492706, 5.515923, 3.919177], [5.473873, 5.524, 11.704105], [5.472497, 5.525279, 19.44573], [2.754409, 2.762685, 3.9457], [2.711873, 2.762, 11.704105], [2.627664, 2.703373, 19.483819], [2.757908, 5.306612, 1.982426], [2.771739, 5.285687, 9.741991], [2.732011, 5.261378, 17.541391], [5.488205, 2.510624, 1.997482], [5.430716, 2.523687, 9.764852], [5.37361, 2.560595, 17.61839], [2.687155, 0.237867, 5.87715], [2.652008, 0.238313, 13.66622], [0.02812, 3.001108, 5.851191], [-0.00697, 3.000313, 13.643359], [-0.117294, 3.002025, 21.407565], [1.12187, 1.566005, 23.275168], [1.288184, 1.380879, 31.519043], [1.28892, 1.38621, 39.550981], [3.912423, 1.252172, 23.590072], [4.051227, 1.380195, 31.519057], [4.048235, 1.385638, 39.564499], [3.86834, 1.188761, 0.3454], [1.379656, 4.240412, 23.392675], [1.288868, 4.143925, 31.519038], [1.290084, 4.145375, 39.550836], [4.190204, 4.016646, 23.57984], [4.051911, 4.143241, 31.519052], [4.048662, 4.144408, 39.564276], [4.338669, 3.87232, 0.354558], [5.512227, 5.548288, 25.502916], [5.432079, 5.5241, 33.532975], [5.450091, 0.005014, 41.551907], [2.610859, 2.750296, 25.490172], [2.67005, 2.762092, 33.527724], [2.646019, 2.767703, 41.562744], [1.304846, 1.377583, 27.537821], [1.288925, 1.381794, 35.543659], [1.294755, 1.390183, 43.593675], [4.061747, 1.38834, 27.490945], [4.050315, 1.380982, 35.543642], [4.055588, 1.404556, 43.52121], [1.292299, 4.135861, 27.528913], [1.289739, 4.143186, 35.543668], [1.285684, 4.145741, 43.593837], [4.051844, 4.147386, 27.475343], [4.051129, 4.142373, 35.543651], [4.036396, 4.15895, 43.52102], [5.243879, 5.412223, 21.534313], [5.425429, 5.522429, 29.513542], [5.431974, 5.524067, 37.554335], [5.334815, 5.5207, 45.53492], [2.68569, 2.765349, 29.516708], [2.670004, 2.762076, 37.559587], [2.771485, 2.755612, 45.610663], [5.419519, 5.57287, 23.442652], [5.432048, 5.52406, 31.519047], [5.432109, 5.527136, 39.572535], [2.694742, 2.793334, 23.502346], [2.670048, 2.76206, 31.519047], [2.667409, 2.765175, 39.538056], [2.710006, 2.746231, -0.044072], [5.443061, 5.524902, 27.487315], [5.432027, 5.524084, 35.543655], [5.425118, 5.53815, 43.591084], [2.672444, 2.759416, 27.520098], [2.670027, 2.762084, 35.543655], [2.674462, 2.77643, 43.529137], [2.680521, 5.51065, 25.52776], [2.67006, 5.524073, 33.533844], [2.667592, 5.531995, 41.557402], [5.440875, 2.767215, 25.522389], [5.432057, 2.762087, 33.533841], [5.430888, 2.769474, 41.557363], [2.653549, 5.588063, 21.455346], [2.674959, 5.523433, 29.51242], [2.669994, 5.524095, 37.553467], [2.66168, 5.559601, 45.520323], [5.434933, 2.762594, 29.511982], [5.431997, 2.762081, 37.553469], [5.428089, 2.791515, 45.523019]]}}, "run_times": ["r²SCAN relaxation of a strained layer in the DFT code, 4 runs (20 atoms): 35 to 80 s each on 16 vCPUs (AMD EPYC, Intel Xeon).", "r²SCAN bands and permittivity of a strained layer in the DFT code (20 atoms): 304 s on 16 vCPUs (AMD EPYC).", "r²SCAN, HSE06, dielectric-dependent hybrid and spin–orbit levels of a strained layer in the DFT code, 2 runs (20 atoms): 100 to 250 s each on 16 vCPUs (AMD EPYC, Intel Xeon).", "r²SCAN bands and permittivity of a strained layer in the DFT code (20 atoms): 67 s on 16 vCPUs (AMD EPYC).", "r²SCAN relaxation of the superlattice (120 atoms): 331 s on 16 vCPUs (Intel Xeon)."]}